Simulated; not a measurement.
{"formula": "SrYBO4", "space_group": "P2_1/m", "property": "spin–orbit splittings at the band edges", "method": {"name": "r²SCAN with spin–orbit coupling", "program": "dft", "known_error": "In our tests on 11 semiconductors with no atom heavier than tellurium, r²SCAN's split-off energies were typically 5% under the measured ones (in Carrier and Wei, arXiv:cond-mat/0403409), while its gaps are usually too narrow, and its spin splittings have had only one test against measurement (Sakano et al., arXiv:1205.3005)."}, "notes": ["The bands, and so the gap, were made self-consistent with spin–orbit coupling, with no atom moved.", "The crystal has an inversion, which with time reversal keeps every level twofold, so no band's spins are split.", "Coordinates of k are in the reciprocal axes of the conventional cell.", "The remaining notes are on the crystal's structure and ground state.", "The gap in r²SCAN is typically 20 to 30% too narrow, by our tests."], "caution": "The crystal's structure or ground state is in some doubt; see the notes after the results.", "values": {"r²SCAN_gap_without_the_coupling_eV": 5.06, "r²SCAN_gap_with_the_coupling_eV": 5.06, "valence_top_at": "Γ", "conduction_bottom_at": "near k = (0.37, 0, −0.01)", "valence_spin_splitting_meV": 0, "valence_spin_splitting_coefficient_α_eV_Å": 0, "conduction_spin_splitting_meV": 0, "conduction_spin_splitting_coefficient_α_eV_Å": 0}, "structure": {"cell": {"a": 5.016, "b": 5.213, "c": 6.773, "beta": 108.11}, "sites": [["Sr", "2e", 0.2023, 0.25, 0.4256], ["Y", "2e", 0.2826, 0.25, 0.961], ["B", "2e", 0.714, 0.25, 0.8051], ["O", "2e", 0.8728, 0.25, 0.0358], ["O", "2e", 0.9048, 0.25, 0.6759], ["O", "4f", 0.4723, 0.5226, 0.2348]], "relaxed_in": "r²SCAN", "starting_structure": "a calculated one from the Alexandria database"}, "ground_state": {"method": "r²SCAN", "program": "dft", "energy_above_hull_meV_per_atom": 62, "magnetic_order": "none"}, "notes_on_the_results": {"notes": ["Without the coupling, neither edge is a threefold level that lies clear of the other bands, so no split-off energy is given.", "The remaining notes are on the crystal's structure and ground state.", "The crystal lies 62 meV per atom above another structure of this formula, one built by analogy with a form of CaYBO₄, in space group Pnma."]}, "run_times": {"this_property": ["r²SCAN+SOC single point with band energies (14 atoms, 60 k-points, with a search for the band edges over many further k-points): 16 s on 16 vCPUs (AMD EPYC)."]}}